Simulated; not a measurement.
{"formula": "Ba2CaPd3O6", "space_group": "Fmmm", "property": "point defect", "of": {"defect": "interstitial O"}, "method": {"name": "HSE06 supercell at one k-point, with the atoms held where r²SCAN left them after a search in PBEsol, and corrected for its size", "program": "VASP 6.6.1, with our DFT code for the band gap and the permittivities, and pydefect 0.10.1 for the correction"}, "notes": ["Charges from +2 to −2 were calculated, in a supercell of 96 atoms whose images lie 11.5 Å apart. There, at one mean-value k-point, away from Γ, VASP relaxed 17 defect structures with PBEsol, and then, with r²SCAN, the best at each charge that the defect held. A relaxation stops, often at its first step in the second functional, once it is predicted to gain under 4 meV more in the first or 8 meV in the second, and that gain is counted. One that runs out of steps may have up to 50 meV left. The size correction (after Kumagai and Oba) uses a static permittivity of 12 to 67 by axis.", "Each charge's spin was chosen at a k-point that splits degenerate levels, and in PBEsol unless another came close there, so a higher one may be the true one. Only its likeliest places were calculated, so a lower one may have been missed. Only the nearest neighbours are listed, so longer bonds may be left out.", "In such a compound of Pd, HSE06's gap may be too wide as well as too narrow, and the levels' depths err with it.", "The remaining notes are on the crystal's structure and ground state.", "In our tests on compounds of Rh, Ir, Pd, Pt or Au with oxygen or a halogen, the gap in r²SCAN was typically 30 to 50% narrower than HSE06's, which may itself be too wide."], "caution": "Some of these results are doubtful; see the notes after them.", "structure": {"cell": {"a": 8.768, "b": 11.472, "c": 15.015}, "sites": [["Ba", "8f", 0.25, 0.25, 0.25], ["Ba", "8h", 0, 0.2319, 0], ["Ca", "8i", 0, 0, 0.3291], ["Pd", "8g", 0.3257, 0, 0], ["Pd", "16n", 0.1584, 0, 0.1516], ["O", "16m", 0, 0.1175, 0.1947], ["O", "32p", 0.1875, 0.1171, 0.3986]], "relaxed_in": "r²SCAN", "starting_structure": "a measured one from the Crystallography Open Database"}, "values": {"host_band_gap_eV": 3.06, "stable_charges": [0, -1, -2], "further_charges_may_be_stable": true, "transition_levels": [{"charges": "0/-1", "above_valence_band_eV": 1.1, "below_conduction_band_eV": 1.96}, {"charges": "-1/-2", "above_valence_band_eV": 1.79, "below_conduction_band_eV": 1.27}]}, "ground_state": {"method": "r²SCAN", "program": "our DFT code", "energy_above_hull_meV_per_atom": 0, "magnetic_order": "none"}, "notes_on_the_results": {"notes": ["VASP then ran HSE06 on five of the defect's structures and on the perfect cell, with the atoms held. Those are the states that were stable in r²SCAN or might become so, and the hybrid hasn't tested any other charge. The valence-band top is the perfect cell's highest level, moved by r²SCAN's step from its k-point to the true top, and the gap of 3.1 eV is HSE06's by our DFT code.", "A charge of +1 isn't counted, since its last carriers may belong to the host, and stay near the defect only in so small a cell. But it may be a real state of the defect.", "As the Fermi level rises through the gap, the defect's charge seems to go from +1 to 0, then −1, then −2. (+1/0) isn't settled, and came out 0.32 eV above the valence-band top and 2.74 eV below the conduction-band bottom. (0/−1) lies 1.10 eV above the valence-band top and 1.96 eV below the conduction-band bottom. (−1/−2) lies 1.79 eV above the valence-band top and 1.27 eV below the conduction-band bottom.", "Counting from the valence-band top, the study from r²SCAN's energies, in the same gap, has (0/−1) at 1.45 eV; (−1/−2) at 1.80 eV.", "At a charge of −2, it has 2 Ba at 2.44 Å and 6 Pd at 2.68 to 2.90 Å. At a charge of −1, with one unpaired electron and 61% of the atoms' spin on one O, it has 5 Pd at 2.43 to 2.82 Å and 2 Ba at 2.54 Å. At a charge of 0, with two unpaired electrons and 63% of the atoms' spin on one O and one Pd, it has 3 Pd at 2.26 to 2.40 Å and 2 Ba at 2.67 Å. At a charge of +1, with one unpaired electron and 76% of the atoms' spin on one O and two Pd, it has 3 Pd at 2.05 to 2.37 Å and 2 Ba at 2.74 Å.", "At a charge of +1, HSE06 leaves a force of 0.8 eV/Å, net of any in the perfect cell, on an atom, so that state might gain up to some tenths of an eV by relaxing."], "on_the_method": {"known_error": "This sort of defect wasn't checked systematically, but donors' levels deeper than 0.1 eV were 0.3 eV from measured ones on average, and anion vacancies' 0.5 eV."}}, "run_times": {"this_property": ["Our DFT code, r²SCAN single point (24 atoms, 32 k-points): 20 s on 4 vCPUs (Intel Xeon).", "Our DFT code, HSE06 single point with band energies (24 atoms, 32 k-points, bands at 5 k-points): 2.7 min on 16 vCPUs (AMD EPYC).", "Our DFT code, r²SCAN single point with band energies (24 atoms, 63 k-points, bands at 4 k-points): 27 s on 4 vCPUs (Intel Xeon).", "Our DFT code, r²SCAN DFPT Γ-point phonons, permittivity and Born charges with their ground state (24 atoms, 45 k-points, further k-points of its own for the field's response): 1.9 min on 16 vCPUs (AMD EPYC).", "Our DFT code, r²SCAN DFPT Γ-point phonons with their ground state (24 atoms, 189 k-points): 3.7 min on 16 vCPUs (AMD EPYC).", "pydefect, finite-size charge corrections, 28 runs: 2 to 5 s each on 4 vCPUs, summing to 72 s.", "Its runs, timed or not, include those on the perfect crystal, and the semilocal search for the defect's structures."]}}